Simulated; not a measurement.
{"formula": "LaAuO2", "space_group": "Immm", "property": "infrared spectrum", "method": {"name": "r²SCAN, from the harmonic vibrations at Γ and the Born charges", "program": "dft", "known_error": "In our tests of r²SCAN on 200 measured infrared and Raman lines of 41 crystals, half of the frequencies were within 1.6% and nine in ten within 7%, soft ones worst, but no intensity was compared with a measurement."}, "notes": ["By symmetry, the optical modes are 4Ag + 2B1g + 2B2g + 4B3g, seen in Raman spectra alone; 3B1u + 3B2u + 2B3u, seen in infrared spectra alone; and Au, seen in neither.", "Only a few kinds of bond are examined in naming a mode's motion, so it may also stretch others.", "The lines are at their harmonic, transverse frequencies. Stability away from Γ wasn't calculated. Intensities are areas, averaged over directions and for a mole of the formula as it's written. A relative one has the largest as 100, and is null where symmetry forbids the line. Brackets give the direction of the field that is absorbed. Only the main shares of the kinetic energy are given.", "The values leave out spin–orbit coupling.", "The remaining notes are on the crystal's structure and ground state.", "In our tests on compounds of Rh, Ir, Pd, Pt or Au with oxygen or a halogen, the gap in r²SCAN was typically 30 to 50% narrower than HSE06's, which may itself be too wide.", "With spin–orbit coupling a gap in r²SCAN is usually too narrow, so it needn't be nearer the real one than the gap without."], "caution": "The crystal's structure or ground state is in some doubt; see the notes after the results.", "structure": {"cell": {"a": 3.843, "b": 6.301, "c": 12.372}, "sites": [["La", "4i", 0, 0, 0.3016], ["Au", "4g", 0, 0.247, 0], ["O", "8l", 0, 0.2596, 0.1627]], "relaxed_in": "r²SCAN", "starting_structure": "a calculated one from the Alexandria database"}, "values": {"infrared_active_lines": 8, "strongest_line_cm-1": 540, "its_intensity_km_per_mol": 1175, "total_intensity_km_per_mol": 2573, "highest_polar_longitudinal_frequency_cm-1": 670, "lines": [{"frequency_cm-1": 67, "symmetry": "B1g", "relative_intensity": null, "raman_active": true, "kinetic_energy": "Au 99%", "motion": "shifts AuO₂ groups"}, {"frequency_cm-1": 78, "symmetry": "Ag", "relative_intensity": null, "raman_active": true, "kinetic_energy": "Au 88%", "motion": "shifts AuO₂ groups"}, {"frequency_cm-1": 94, "symmetry": "B3u (∥ a)", "relative_intensity": 4, "raman_active": false, "kinetic_energy": "La 53%, Au 45%"}, {"frequency_cm-1": 96, "symmetry": "B2u (∥ b)", "relative_intensity": 3, "raman_active": false, "kinetic_energy": "La 53%, Au 45%"}, {"frequency_cm-1": 99, "symmetry": "B3g", "relative_intensity": null, "raman_active": true, "kinetic_energy": "Au 80%", "motion": "shifts AuO₂ groups"}, {"frequency_cm-1": 112, "symmetry": "B2g", "relative_intensity": null, "raman_active": true, "kinetic_energy": "La 95%"}, {"frequency_cm-1": 124, "symmetry": "Ag", "relative_intensity": null, "raman_active": true, "kinetic_energy": "La 88%"}, {"frequency_cm-1": 168, "symmetry": "B1u (∥ c)", "relative_intensity": 9, "raman_active": false, "kinetic_energy": "La 61%, Au 36%"}, {"frequency_cm-1": 193, "symmetry": "B3g", "relative_intensity": null, "raman_active": true, "kinetic_energy": "La 80%"}, {"frequency_cm-1": 228, "symmetry": "B3g", "relative_intensity": null, "raman_active": true, "kinetic_energy": "O 87%", "motion": "turns AuO₂ groups"}, {"frequency_cm-1": 232, "symmetry": "Au", "relative_intensity": null, "raman_active": false, "kinetic_energy": "O 100%", "motion": "turns AuO₂ groups"}, {"frequency_cm-1": 253, "symmetry": "B2g", "relative_intensity": null, "raman_active": true, "kinetic_energy": "O 95%", "motion": "turns AuO₂ groups"}, {"frequency_cm-1": 282, "symmetry": "B3u (∥ a)", "relative_intensity": 44, "raman_active": false, "kinetic_energy": "O 89%", "motion": "turns AuO₂ groups"}, {"frequency_cm-1": 293, "symmetry": "B2u (∥ b)", "relative_intensity": 56, "raman_active": false, "kinetic_energy": "O 89%", "motion": "bends AuO₂ groups"}, {"frequency_cm-1": 323, "symmetry": "B1g", "relative_intensity": null, "raman_active": true, "kinetic_energy": "O 99%", "motion": "turns AuO₂ groups"}, {"frequency_cm-1": 371, "symmetry": "Ag", "relative_intensity": null, "raman_active": true, "kinetic_energy": "O 99%", "motion": "bends AuO₂ groups"}, {"frequency_cm-1": 435, "symmetry": "B1u (∥ c)", "relative_intensity": 1, "raman_active": false, "kinetic_energy": "O 98%", "motion": "turns AuO₂ groups"}, {"frequency_cm-1": 540, "symmetry": "B1u (∥ c)", "relative_intensity": 100, "raman_active": false, "kinetic_energy": "O 90%", "motion": "stretches Au–O antisymmetrically"}, {"frequency_cm-1": 559, "symmetry": "B2u (∥ b)", "relative_intensity": 4, "raman_active": false, "kinetic_energy": "O 100%", "motion": "stretches Au–O symmetrically"}, {"frequency_cm-1": 577, "symmetry": "B3g", "relative_intensity": null, "raman_active": true, "kinetic_energy": "O 92%", "motion": "stretches Au–O antisymmetrically"}, {"frequency_cm-1": 630, "symmetry": "Ag", "relative_intensity": null, "raman_active": true, "kinetic_energy": "O 100%", "motion": "stretches Au–O symmetrically"}]}, "ground_state": {"method": "r²SCAN", "program": "dft", "energy_above_hull_meV_per_atom": 76, "magnetic_order": "none"}, "notes_on_the_results": {"notes": ["The Born charges, as means over directions and each element's atoms, are 4.27 for La, 0.44 for Au and −2.35 for O. A line's dipole needn't follow from the mean Born charges, since their principal values run from −0.63 to 2.10 for Au and from −3.22 to −1.86 for O.", "The remaining notes are on the crystal's structure and ground state.", "Another structure of this formula, one from the Materials Project in space group P6_3/mmc, lies 14 meV per atom below the crystal."]}, "run_times": {"this_property": ["r²SCAN DFPT Γ-point phonons, permittivity and Born charges with their ground state (8 atoms, 120 k-points, 360-point k-mesh for the density and further k-points of its own for the field's response): 1.7 min on 16 vCPUs (Intel Xeon)."]}}